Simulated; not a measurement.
{"step": "CH3CHCH2NCH3* → CH3CHCHNCH3* + H*", "face": "θ-CuAl₂(101)", "about": "Part of a network of reactions for the thermal atomic layer deposition of CuAl2 on itself. The slab was cut from the crystal at rev-vdW-DF2's lattice (a = 6.044, c = 4.870 Å), and is 6.3 Å thick, with its lowest 42% of atoms held and Al and Cu outermost. In rev-vdW-DF2 its surface energy is 20% above that of the lowest face that was tried, (001), at chemical potentials midway between those of the film's equilibria with its two neighbouring solids. In rev-vdW-DF2's tests of this slab with Cl, CO and an adatom, a finer k-mesh than the energies' moved an energy of adsorption by up to 0.03 eV (2.5%), a wider cell (where the site was the same) by 0.01 eV (1.1%), and more held layers by 0.11 eV (10.4%), where the percentages are of those energies' mean size. By rev-vdW-DF2's static energies this ending would take up more Al even at the film's Al-poor limit, so a lone fragment here binds to a face that would probably be partly covered. The film is taken to be this form of the crystal, though it may grow in another, or be amorphous.", "method": "Plane-wave PAW DFT in our DFT code. rev-vdW-DF2 made the structures and vibrations, from starts that learned potentials proposed, and r²SCAN+rVV10, optB88-vdW and RPBE are single points on those structures. optB88-vdW is close kin to rev-vdW-DF2, so their agreement shows little, and RPBE has no dispersion, so it binds large fragments too weakly. A star marks what is adsorbed. Each fragment is alone in its cell on a clean face, where a film that grows is crowded and rough. Energies are electronic, with no zero-point energy unless they say so. The slab is Al48Cu24, with its lowest 30 atoms held, in a cell of 1.41 nm² by 22.5 Å, with a dipole correction. Its k-mesh is 2×2 shifted for structures and 3×3 shifted for energies, which are extrapolated from a Gaussian smearing of 0.2 eV. Each energy had a search for lower electronic states. rev-vdW-DF2's also tested for a magnet, and the other methods have spin only where it found one. Wavenumbers are with the slab held still, so by the reduced mass the stretch of a bond to one of its atoms is too low, by up to about half where that atom is much the lighter. Reactants and products are each at their lowest found, and apart, from runs that aren't among those timed here. Atoms count as bonded within 1.22 times the sum of their covalent radii plus 0.1 Å, and hollows of different stacking aren't told apart.", "search": "The learned potential PET-MAD began 18 scans and 40 guesses with the bonds half made, and refined the lowest, which it also tried at 24 other places. Another learned potential climbed from 32 copies of the lowest tops. DFT tried 4 of the lowest paths, and a lower one may exist. Moves between sites and conformers are taken to be faster than the step. One calculator jumped between all these structures, which is the likely cause of any warning on its trajectory's energy.", "known_errors": ["Against 15 barriers of small molecules on Ru, Rh, Ir and NiAl, derived from measurements (three are those of functionals that match molecular beams, one of them RPBE), the mean absolute error was 0.41 eV (46% of the mean size) in rev-vdW-DF2, 0.50 (55%) in r²SCAN+rVV10, 0.35 (39%) in optB88-vdW and 0.16 (18%) in RPBE. On average rev-vdW-DF2 put the 7 from the gas 0.56 eV (77%) too low, the 5 splittings on the surface 0.29 eV (31%) too low and the 3 recombinations 0.28 eV (22%) too high. In rev-vdW-DF2, 29 differences between them of over 0.2 eV (0.87 on average) were 58% off, and 86% had the right sign. So rev-vdW-DF2 missed our pass mark (0.2 eV and 25%, with differences under 50% off and 85% right in sign). RPBE met it. Trends between faces are barely tested. No measured case had a halogen, a precursor or a large ligand, or was on Mo or a silicide.", "A random 162 steps were searched again on PET-MAD alone, about three times as hard and from another seed. In rev-vdW-DF2 its top was over 0.1 eV lower (about 14% of a typical barrier) in 24, and that much higher in 11. Only 10 of the lower ones were converged saddles that lead to the products, and those were at most 0.5 eV lower.", "As a test of the program alone, VASP made r²SCAN+rVV10 single points on the same structures for 1099 steps of smaller fragments without spin. Its barriers differed from our DFT code's by a mean 0.004 eV (0.6% of their mean size), and by at most 0.03."], "outcome": "The top is a saddle that was converged on DFT's forces, with a negative curvature along its mode. DFT relaxations from its two sides gave the structures before and after it. Those could stop at 0.05 eV/Å, so either may be a shelf and no true minimum.", "top_above_the_reactants_eV": {"rev-vdW-DF2": 1.11, "r²SCAN+rVV10": 1.3, "optB88-vdW": 1.1, "RPBE": 1.06, "range": "0.24 eV, 21% of their mean size (0.20 eV without RPBE)"}, "reaction_energy_eV": {"rev-vdW-DF2": 0.16, "r²SCAN+rVV10": 0.08, "optB88-vdW": 0.15, "RPBE": 0.03, "range": "0.13 eV, 124% of their mean size (0.08 eV without RPBE)", "signs": "too near zero to tell"}, "rates": {"about": "By transition-state theory, at kT/h over the highest in free energy of the top and the two sides, with no tunnelling, diffusion or count of equivalent paths. Where two fragments meet, a constant is per site, and is to be multiplied by both coverages. The adsorbate's atoms vibrate harmonically on a rigid slab, with imaginary modes and those under 50 cm⁻¹ raised to that, which understates the entropy of what is loosely bound.", "°C": [200, 300, 400], "forward": {"rev-vdW-DF2_zero_point_change_to_the_top_eV": -0.19, "rev-vdW-DF2_prefactor_over_the_top_at_300_°C_per_s": "4.2e+13", "log10_rate_constant_per_s": {"rev-vdW-DF2": [3.7, 5.6, 6.8], "r²SCAN+rVV10": [1.8, 3.9, 5.4], "optB88-vdW": [3.8, 5.6, 6.9], "RPBE": [4.3, 6.0, 7.2], "range": [2.5, 2.1, 1.8], "range_without_RPBE": [2.0, 1.7, 1.5]}}, "backward": {"rev-vdW-DF2_zero_point_change_to_the_top_eV": -0.04, "rev-vdW-DF2_prefactor_over_the_top_at_300_°C_per_s": "2.5e+12", "log10_rate_constant_per_s": {"rev-vdW-DF2": [2.7, 4.4, 5.6], "r²SCAN+rVV10": [-0.2, 2.0, 3.6], "optB88-vdW": [2.6, 4.3, 5.5], "RPBE": [1.9, 3.7, 5.0], "range": [2.9, 2.4, 2.0], "range_without_RPBE": [2.9, 2.4, 2.0]}}}, "in_rev-vdW-DF2": {"apart": {"CH3CHCH2NCH3*": "C to 1 Al; N to 1 Al and 1 Cu", "CH3CHCHNCH3*": "N to 1 Al and 1 Cu", "H*": "H to 1 Al and 1 Cu"}, "along_the_path": {"before": {"eV_against_the_top_on_the_structures_mesh": -1.01, "parting_C7–H8_Å": 1.11, "bonded": "C to 1 Al; N to 1 Al and 1 Cu"}, "top": {"eV_against_the_top_on_the_structures_mesh": 0.0, "parting_C7–H8_Å": 1.6, "bonded": "C to 1 Al; H to 1 Cu; N to 1 Al"}, "after": {"eV_against_the_top_on_the_structures_mesh": -0.91, "parting_C7–H8_Å": 2.84, "bonded": "C to 1 Al; H to 1 Al and 1 Cu; N to 1 Al"}}, "at_the_top": {"bonds_to_the_slab_Å": {"C5–Al(s)": [2.02], "H8–Cu(s)": [1.67], "N10–Al(s)": [1.93]}, "own_bonds_Å": {"C1–C5": 1.53, "C5–C7": 1.49, "C7–N10": 1.35, "N10–C11": 1.46}, "bader_charge_e": -1.33, "bader_charges_e": {"C1": 0.02, "C5": -0.56, "C7": 0.46, "N10": -1.35, "C11": 0.31}, "work_function_eV": {"clean": 4.6, "with_it": 4.22}, "d_band_centre_of_the_bonded_atoms_when_clean_eV": -3.3, "largest_move_of_a_slab_atom_Å": 0.46, "wavenumbers_cm-1": "794i 47 95 114 130 184 199 225 236 286 402 464 498 516 802 874 919 947 986 1054 1066 1074 1081 1145 1247 1258 1328 1361 1378 1419 1422 1435 1444 1445 2852 2906 2915 2931 2941 2963 2982 2993", "structure_Å": "C1 0.00 0.00 2.87; H2 -0.58 0.91 2.65; H3 0.43 0.10 3.88; H4 -0.72 -0.84 2.89; C5 1.09 -0.22 1.82; H6 1.78 0.64 1.77; C7 1.89 -1.45 2.08; H8 1.01 -2.49 1.25; H9 1.68 -1.98 3.03; N10 3.15 -1.58 1.61; C11 3.99 -2.51 2.35; H12 3.53 -3.52 2.40; H13 4.97 -2.62 1.85; H14 4.16 -2.15 3.37; Al(s) 0.29 -0.56 0.00; Cu(s) 1.29 -3.08 -0.28; Al(s) 3.50 -1.24 -0.26"}}, "doubts": ["Some of these results are doubtful; see the notes after them."], "notes_on_the_results": {"doubts": ["CH3CHCH2NCH3* moves an atom of the slab by 1.09 Å, so it doesn't simply lie on the face as that was cut."]}, "run_times": ["a search for a fragment's poses with the learned potential PET-MAD (86 atoms): 743 s on 16 vCPUs (AMD EPYC).", "a search for a step's saddles with the learned potential PET-MAD (86 atoms): 865 s on 16 vCPUs (Intel Xeon).", "rev-vdW-DF2 search for a saddle and its ends in our DFT code, with the learned potential PET-MAD choosing the steps, 2 runs (86 atoms): 555 to 614 s each on 16 vCPUs (AMD EPYC, Intel Xeon).", "rev-vdW-DF2 relaxation of a slab in our DFT code (72 atoms): 53 s on 16 vCPUs (Intel Xeon).", "rev-vdW-DF2 single point on a slab in our DFT code, with a search for lower electronic states, 3 runs (72 to 86 atoms): 18 to 276 s each on 16 vCPUs (AMD EPYC, Intel Xeon).", "r²SCAN+rVV10 single point on a slab in our DFT code, with a search for lower electronic states, 2 runs (72 to 86 atoms): 114 to 152 s each on 16 vCPUs (AMD EPYC, Intel Xeon).", "optB88-vdW single point on a slab in our DFT code, with a search for lower electronic states, 2 runs (72 to 86 atoms): 28 to 64 s each on 16 vCPUs (AMD EPYC, Intel Xeon).", "RPBE single point on a slab in our DFT code, with a search for lower electronic states, 2 runs (72 to 86 atoms): 21 to 115 s each on 16 vCPUs (AMD EPYC, Intel Xeon).", "searches for saddles and their ends with a learned potential, and not DFT (86 atoms): 22 s on one shared H100.", "rev-vdW-DF2 force constants of an adsorbate by finite differences in our DFT code, 3 runs (86 atoms): 269 to 710 s each on 16 vCPUs (AMD EPYC, Intel Xeon)."]}